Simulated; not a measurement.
{"formula": "Sr2MgIrO6", "space_group": "Fm-3m", "property": "electric field gradients and quadrupole couplings", "method": {"name": "r²SCAN", "program": "dft", "known_error": "In our tests on 74 crystals, none a known magnet or with a U, 83 quadrupole couplings lay typically 10% from the measured ones, but small ones can be far off, and in four salts with nearly degenerate d orbitals Fe's Mössbauer splittings were mostly 1.6 to 3 times too large."}, "notes": ["The gradients are for atoms at rest. Vzz is the tensor's principal value of largest size. A coupling is the size of eQVzz/h, for the isotope's tabulated quadrupole moment Q (Stone, IAEA, INDC(NDS)-0833, 2021).", "Spin–orbit coupling is left out, which can move the gradients at and beside Ir. In our tests it moved some heavy elements' by next to nothing, and Bi's in Bi₂Se₃ by over half.", "The gradients are those of the magnetic state, whose order, uneven filling of the orbitals or slight distortion can give a site a gradient or an asymmetry that the structure's symmetry forbids. Where it makes a site's atoms differ, the largest is given. An NQR line leaves out the hyperfine field of that order, which would split it.", "The remaining notes are on the crystal's structure and ground state.", "The magnetic orders were compared without spin–orbit coupling, which is strong on Ir, and can change which is lowest.", "r²SCAN can choose the wrong magnetic order, or give one to a crystal that really has none."], "caution": "The crystal's structure or ground state is in some doubt; see the notes after the results.", "structure": {"cell": {"a": 7.889}, "sites": [["Sr", "8c", 0.25, 0.25, 0.25], ["Mg", "4a", 0, 0, 0], ["Ir", "4b", 0.5, 0.5, 0.5], ["O", "24e", 0.257, 0, 0]], "relaxed_in": "r²SCAN", "starting_structure": "a calculated one from the Materials Project"}, "values": {"sites": {"Sr": {"Vzz_1e21_V_per_m2": 0.2, "asymmetry": 0.0, "isotope": "87Sr", "quadrupole_coupling_size_MHz": 1.49, "highest_NQR_line_MHz": 0.249}, "Mg": {"Vzz_1e21_V_per_m2": 0.0}, "Ir": {"Vzz_1e21_V_per_m2": null}, "O": {"Vzz_1e21_V_per_m2": 7.3, "asymmetry": 0.05, "Vzz_axis": "along ⟨100⟩ (along its bonds to Ir and Mg)", "isotope": "17O", "quadrupole_coupling_size_MHz": 4.52, "highest_NQR_line_MHz": 1.36}}}, "ground_state": {"method": "r²SCAN", "program": "dft", "energy_above_hull_meV_per_atom": 0, "magnetic_order": "antiferromagnetic"}, "notes_on_the_results": {"notes": ["In 10²¹ V/m², Vzz comes out as −0.27 (asymmetry 0.00) at Ir. That isn't given as a value, since this run lacks the harder PAW data that we use for that element.", "By Löwdin's projections, O's p orbital along the axis of Vzz holds 1.57 electrons, and the two across it 1.72 each on average. These counts move charge from anions to cations, so they compare only between sites with like neighbours, and to about 0.03 electron. So small an imbalance says little about the gradient.", "The remaining notes are on the crystal's structure and ground state.", "Without a U, the gap in r²SCAN of a compound with moments on an open d shell can be several times too narrow."]}, "run_times": {"this_property": ["r²SCAN single point with electric field gradients (20 atoms, 150 k-points, spin-polarised): 31 s on 4 vCPUs (AMD EPYC).", "r²SCAN single point (20 atoms, 150 k-points, spin-polarised): 33 s on 4 vCPUs (AMD EPYC).", "Together these used 4.3 vCPU-minutes."]}}